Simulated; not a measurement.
{"property": "capture of carriers at a defect's level", "host": "zinc-blende GaAs", "formula": "GaAs", "space_group": "F-43m", "defect": "N on a site of As next to a vacancy of As", "symbol": "N_As–v_As", "level": "(+3/+2)", "series": ["Capture at the levels of N_As–v_As in zinc-blende GaAs", "Capture at the (+3/+2) level of N_As in zinc-blende GaAs, alone and with a neighbouring defect", "Capture at the (+3/+2) level of v_As in zinc-blende GaAs, alone and with a neighbouring defect"], "method": "Every value is calculated by DFT, and not measured, in our plane-wave PAW DFT code. Each is under its method's name: the screened hybrid HSE06; DD-r²SCAN, which is r²SCAN with a share of 1/ε∞ = 0.086 of unscreened exact exchange; the middle-range hybrid HISS; or plain r²SCAN, whose gap is too narrow. The cell has 216 sites, on r²SCAN's lattice, with one mean-value k-point and smooth cutoffs centred on 480 eV (HSE06 and HISS) and 510 eV (DD-r²SCAN and r²SCAN). The defect's runs and the band edges take large frozen cores for As. Each charge's start came from a search of many sites, shapes and spins in r²SCAN and HSE06, on an earlier build. HSE06 relaxed those starts. To find two states that a downhill path joins, one charge's structure is then given the other charge and relaxed. Each method relaxed both states at those spins, and followed each along the line through the minima, with closed shells kept unpolarised. Lower electronic states were searched for at both minima's structures, and not at the other points. The points take a looser SCF tolerance than the default, which moved a test's energy by under 0.2 meV. Where the carrier leaves its orbital on the defect, the difference of the two curves is extended as a straight line. Levels have Kumagai and Oba's correction (Phys. Rev. B 89, 195205), and count from that method's own band edges. The ions beyond the cell are added, as a second vibration that a point charge displaces, to the relaxation energies, Huang–Rhys factors, light, barriers and cross-sections. Cross-sections follow Alkauskas, Yan and Van de Walle (Phys. Rev. B 90, 075202), on each method's anharmonic curves. All take HSE06's electron–phonon coupling with the bands within 26 meV of the edge, uncorrected for the cell's charge, and a point charge's Sommerfeld factor at HSE06's harmonic mean mass. That analysis is by our own code. There is no spin–orbit coupling, dispersion term, vibrational entropy or narrowing of the gap by vibrations.", "lab_check": {"result": "This kind missed most of the marks that were set before it was compared with measurements. Only its levels passed. The figures are HSE06's, mostly for Si, Ge and GaN, and no gate oxide or silicon nitride was checked.", "levels": "Passed in HSE06 and DD-r²SCAN, and missed in the other two. 55 of 57 were found, and missed by 0.13 eV on average (10% of the gap), and by up to 0.67. DD-r²SCAN's missed by 0.13, HISS's by 0.18 and r²SCAN's by 0.28. Differences within a host missed by 0.14 eV, which is 90% of their mean size, though those over 0.2 eV had the right sign in 93% of pairs. The only three in oxides (Ga₂O₃ and ZnO) were all about 0.4 eV too shallow (34 to 71% of their depth). HSE06's gaps of GaN and AlN are 8% too narrow, and the other hybrids' 5 to 16% too wide. Oxides' gaps may be further off.", "relaxation_energies": "Missed. 20 were too large by 0.17 eV on average (53% of the measured mean), as an offset and not a factor, and the other hybrids' were larger still. In GaN about 0.07 eV of that comes from how the measured ones are defined. Changes within a host were good to 28%, and those over 0.1 eV had the right sign in 96% of pairs. Ten phonon energies were 37% too low, largely as they leave out the ions beyond the cell.", "light": "Missed. All 16 energies were too low, by 0.45 eV on average (17%; DD-r²SCAN's missed by 12% and HISS's by 11%) and by up to 1.3 in ZnO, though changes over 0.2 eV within a host all had the right sign. Ten widths in GaN were within 11% on average, but their order was unreliable.", "cross_sections": "Missed badly. 30 of 44 got a value. The 16 that release under three times their relaxation energy were off by a median factor of 10, and by up to 10⁵. The other 14 were off by a median factor of about 6,000, and by up to 10¹⁰ or more, nearly all too low, as were all 7 at attractive centres.", "barriers": "Missed. The cross-sections' own had a value for only 11, which missed by 0.02 eV on average, or as much as their size. Of the 16 classical barriers on the curves, 8 were under 0.1 eV, and the rest were 0.12 to 2.3 eV. So a high barrier or a small cross-section here doesn't show that the real capture is slow."}, "known_error": "A random sample, of 69 levels of 25 defects, was repeated in HSE06 in a cell about twice as large, at one k-point. In gaps over 2 eV the levels moved by 0.3% of the gap on average, the relaxation energies by 1.5% of their mean and the barriers by 5% of theirs. In narrower gaps those were 1.3%, 7% and 27%, the last mostly in a few cases. Cross-sections typically moved under twofold, but at worst by over 10⁵ (in Ge). By the later, fuller set of those repeats, about one in nine distances between the minima, and one in seven Huang–Rhys factors, moved by 10% or more. Searching 26 crossings in all coordinates changed their barriers by about 20% of their mean, and lowered 5 by over 0.1 eV. In a small cell, VASP's HSE06 repeated 172 sums of the two relaxation energies to 0.3% of their mean in the wider gaps, and to 0.5% in the narrower. In one more it ended in another electronic state, and was 55% higher. A barrier that rests on an extended curve is rough. Searching 61 defects again, with three times the random moves, found a lower state at 7 of their 183 stable charges (4%).", "definitions": "Q is the mass-weighted distance along the straight line from the higher charge's minimum (x = 0) to the lower's (x = 1). A charge's relaxation energy is its energy at the other's structure above its own minimum. Its phonon energy is from the cell's curvature along Q about that minimum, and its Huang–Rhys factor counts the phonons in its relaxation. A barrier on the curves is the least classical energy at which the two states meet, with the carrier at its band's edge. Tunnelling or a crossing off the line can make a real activation energy far lower, and a repulsive centre's field adds to it. Marcus's is (released − λ)²/4λ, for the mean relaxation energy λ, where the two are within twofold. A capture is inverted if it releases more than the final charge's relaxation energy. Light's energies are vertical ones, between the level and that band's edge. They're given where they lie in the gap and both charges keep the carrier on the defect, and don't show that it glows. A width is at half height, for a Gaussian. It takes one vibration along the line for all those in the cell, and so is narrower than they would give wherever soft and stiff ones both take part. A cross-section is for direct capture by many phonons alone, into one final structure, and is the coefficient over √(3kT/m), with the density-of-states mass. It leaves out capture through excited or hydrogen-like states, other vibrations, Auger capture and light, so a real one can be far larger. The carrier is taken to be in its band, though many oxides trap holes by themselves. A host's atom between the sites, with an empty site beside it, has sometimes just swung aside by about 1 Å, with its bonds whole. A small v is a vacancy.", "notes_with_values_in_HSE06_unless_they_name_another_method": ["Some of these results are doubtful; see the notes after them."], "band_gap_eV": {"HSE06": 1.35, "DD-r²SCAN": 1.35, "HISS": 1.72, "r²SCAN": 0.96}, "level_above_valence_band_eV": {"HSE06": 0.27, "DD-r²SCAN": 0.22, "HISS": 0.47, "r²SCAN": -0.01}, "distance_between_the_minima_u½Å": {"HSE06": 5.05, "DD-r²SCAN": 4.89, "HISS": 4.53, "r²SCAN": 4.97}, "longest_move_of_an_atom_Å": {"HSE06": 0.35, "DD-r²SCAN": 0.34, "HISS": 0.32, "r²SCAN": 0.35}, "part_of_each_relaxation_energy_from_ions_beyond_the_cell_eV": 0.01, "states": [{"charge": 3, "net_spin_μB": 0, "structure_in_HSE06": "One N lies on a 4-fold site of As, with 4 Ga at 1.95 to 2.12 Å. A 4-fold site of As is empty, 4.12 Å from the N.", "relaxation_energy_eV": {"HSE06": 0.48, "DD-r²SCAN": 0.45, "HISS": 0.45, "r²SCAN": 0.43}, "phonon_energy_meV": {"HSE06": 12, "DD-r²SCAN": 13, "HISS": 13, "r²SCAN": 12}, "Huang_Rhys_factor": {"HSE06": 37.0, "DD-r²SCAN": 35.0, "HISS": 33.0, "r²SCAN": 34.0}}, {"charge": 2, "net_spin_μB": 1, "structure_in_HSE06": "One N lies on a 4-fold site of As, with 4 Ga at 1.96 to 2.11 Å. A 4-fold site of As is empty, 4.10 Å from the N.", "relaxation_energy_eV": {"HSE06": 0.33, "DD-r²SCAN": 0.33, "HISS": 0.31, "r²SCAN": 0.32}, "phonon_energy_meV": {"HSE06": 11, "DD-r²SCAN": 11, "HISS": 12, "r²SCAN": 11}, "Huang_Rhys_factor": {"HSE06": 29.0, "DD-r²SCAN": 28.0, "HISS": 25.0, "r²SCAN": 28.0}}], "electron_capture": {"reaction": "N_As–v_As(+3) + e⁻ → N_As–v_As(+2)", "centre": "attractive", "energy_released_eV": {"HSE06": 1.08, "DD-r²SCAN": 1.12, "HISS": 1.25, "r²SCAN": 0.96}, "barrier_on_the_curves_eV": {"HSE06": "not found, as the level stops moving", "DD-r²SCAN": "not found, as the level stops moving", "HISS": "not found, as the level stops moving", "r²SCAN": "not found, as the level stops moving"}, "Marcus's_barrier_eV": {"HSE06": 0.28, "DD-r²SCAN": 0.34, "HISS": 0.49, "r²SCAN": 0.23}, "emitted_light_eV": {"HSE06": 0.75, "DD-r²SCAN": 0.79, "HISS": 0.93, "r²SCAN": 0.64}, "its_width_at_0_K_eV": {"HSE06": 0.12, "DD-r²SCAN": 0.12, "HISS": 0.12, "r²SCAN": 0.12}, "absorbed_light_that_frees_the_carrier_eV": {"HISS": 1.7}, "no_cross_section": "The curves give none."}, "hole_capture": {"reaction": "N_As–v_As(+2) + h⁺ → N_As–v_As(+3)", "centre": "repulsive", "energy_released_eV": {"HSE06": 0.27, "DD-r²SCAN": 0.22, "HISS": 0.47, "r²SCAN": -0.01}, "barrier_on_the_curves_eV": {"HSE06": 0.02, "DD-r²SCAN": 0.03, "HISS": 0.0, "r²SCAN": 0.1}, "Marcus's_barrier_eV": {"HSE06": 0.01, "DD-r²SCAN": 0.02, "HISS": 0.01, "r²SCAN": 0.1}, "absorbed_light_that_frees_the_carrier_eV": {"HSE06": 0.61, "DD-r²SCAN": 0.56, "HISS": 0.79, "r²SCAN": 0.31}, "doubts_on_the_cross_section": "With the coupling at N_As–v_As(+2) instead, HSE06 gives 1.2e-16 cm².", "direct_multiphonon_cross_section_at_300_K_cm²": {"HSE06": 5.2e-18, "DD-r²SCAN": 3.4e-18, "HISS": 1.4e-17, "r²SCAN": 8.4e-20}, "its_range_among_the_hybrids_in_decades": 0.6, "in_HSE06": {"coupling_eV_per_u½Å": 0.0022, "coupling_taken_at": "N_As–v_As(+3)", "Sommerfeld_factor_at_300_K": 0.019, "coefficient_at_300_K_cm³_per_s": 7.9e-11, "cross_section_cm²": {"150 K": 1.2e-18, "450 K": 8.5e-18}, "its_activation_energy_near_300_K_eV": 0.04}}, "agreement_between_methods": {"the_level_lies": {"in the gap's lower half": "HSE06, DD-r²SCAN and HISS", "outside the gap": "r²SCAN"}, "the_electron's_capture_is": {"inverted": "HSE06, DD-r²SCAN, HISS and r²SCAN"}, "the_hole's_capture_is": {"not inverted": "HSE06, DD-r²SCAN and r²SCAN", "inverted": "HISS"}, "range_of_λ_among_the_hybrids_as_percent_of_its_mean": 6}, "atoms_in_HSE06": {"orbital_that_takes_the_carrier": "By Löwdin's projections at x = 0.5 and one k-point, which can make like atoms differ, it has 21% on Ga6 (mostly p), 20% on Ga5 (mostly p), 17% on Ga7 (mostly p) and 8% on Ga1 (mostly p), and 10% on the half of the atoms that is furthest from the defect.", "bonds_and_near_distances_that_change_most_Å_from_+3_to_+2": ["Ga6–Ga5 4.833 → 4.252", "Ga7–Ga6 4.861 → 4.347", "Ga7–Ga5 4.861 → 4.352", "Ga6–As6 2.395 → 2.427", "Ga5–As5 2.395 → 2.427", "Ga6–As1 2.397 → 2.423", "Ga5–As2 2.397 → 2.422", "Ga6–As3 2.397 → 2.420", "Ga5–As4 2.397 → 2.419"], "shortest_distances_between_a_vacancy's_neighbours_Å": ["Ga–Ga 4.83 → 4.25 (4.01 in the perfect crystal)", "Ga–Ga 4.86 → 4.35 (4.01 in the perfect crystal)", "Ga–Ga 4.86 → 4.35 (4.01 in the perfect crystal)", "Ga–Ga 4.85 → 4.53 (4.01 in the perfect crystal)", "Ga–Ga 4.85 → 4.53 (4.01 in the perfect crystal)", "Ga–Ga 5.26 → 4.98 (4.01 in the perfect crystal)"], "columns": "atom | place at x = 0, in Å from the defect's middle | move to x = 1, in Å | moments at x = 0 and 1, in μB | Bader charges likewise", "nearest_atoms": ["N1 | 1.46 -1.46 0.02 | -0.01 0.01 -0.01 | 0.00 0.00 | -1.55 -1.55", "Ga1 | 0.51 -0.51 1.44 | -0.05 0.05 -0.05 | 0.00 0.05 | 1.03 1.01", "Ga2 | 0.23 -2.64 -1.17 | -0.01 0.02 -0.02 | 0.00 0.00 | 1.03 1.03", "Ga3 | 2.64 -0.23 -1.17 | -0.02 0.01 -0.02 | 0.00 0.00 | 1.03 1.03", "Ga4 | 2.69 -2.69 1.21 | -0.02 0.02 -0.01 | 0.00 0.00 | 0.97 0.99", "Ga5 | 0.26 3.16 -1.72 | -0.22 -0.19 0.18 | 0.00 0.19 | 0.75 0.63", "Ga6 | -3.16 -0.26 -1.72 | 0.19 0.22 0.19 | 0.00 0.19 | 0.75 0.63", "Ga7 | -3.20 3.20 1.69 | 0.14 -0.14 -0.17 | 0.00 0.14 | 0.76 0.68", "As1 | -1.32 -1.40 -2.75 | -0.02 0.03 0.02 | 0.00 0.02 | -0.81 -0.80", "As2 | 1.40 1.32 -2.75 | -0.03 0.02 0.02 | 0.00 0.02 | -0.80 -0.80", "As3 | -4.32 1.50 -2.88 | 0.02 -0.01 0.02 | 0.00 0.03 | -0.80 -0.80", "As4 | -1.50 4.32 -2.88 | 0.01 -0.02 0.02 | 0.00 0.03 | -0.80 -0.80", "As5 | 1.41 4.31 0.03 | -0.04 -0.04 -0.02 | 0.00 0.02 | -0.80 -0.80", "As6 | -4.31 -1.41 0.03 | 0.04 0.04 -0.02 | 0.00 0.02 | -0.80 -0.80"]}, "curves_in_HSE06": {"columns": "x | Q in u½Å | the cell's energy in eV above its own minimum, of N_As–v_As(+3) | of N_As–v_As(+2). Brackets mark a point that the curve leaves out, as one charge's electrons are changing their state there or before it, and a dash one that wasn't obtained.", "points": ["-2.32 | -11.70 | 2.595 | –", "-1.70 | -8.60 | 1.400 | –", "-1.12 | -5.65 | 0.602 | (1.065)", "-0.54 | -2.75 | 0.142 | (0.635)", "0.00 | 0.00 | 0.000 | 0.317", "0.25 | 1.26 | 0.029 | 0.190", "0.50 | 2.53 | 0.117 | 0.088", "0.75 | 3.79 | 0.262 | 0.023", "1.00 | 5.05 | 0.460 | 0.000", "1.62 | 8.20 | (1.088) | 0.152", "2.23 | 11.29 | (1.177) | (0.358)", "3.09 | 15.63 | – | (0.721)", "3.95 | 19.98 | – | (1.995)"]}, "host_crystal": {"primitive_cell_Å": ["2.8340 -2.8341 0.0000", "-2.8340 0.0000 -2.8340", "2.8340 2.8341 0.0000"], "supercell_matrix": [[3, 6, 3], [3, 0, 3], [3, 0, -3]], "nearest_image_Å": 17, "means_over_directions_in_r²SCAN": {"optical_permittivity": 11.67, "static_permittivity": 13.6, "mean_longitudinal_optical_phonon_meV": 36}, "masses_of_one_band_and_valley_in_HSE06": {"electron": {"density_of_states": 0.061, "harmonic_mean": 0.061}, "hole": {"density_of_states": 0.58, "harmonic_mean": 0.13}}}, "notes_on_the_results": {"notes_with_values_in_HSE06_unless_they_name_another_method": ["N_As–v_As(+2) is never the lowest charge (a negative U), by at least 0.20 eV: +3 and +1 are equal at 0.07 eV from the valence band's edge.", "In HSE06, DD-r²SCAN, HISS and r²SCAN the level stops moving along the line before it reaches the conduction band. An excited state, which an extended curve may follow, or other motions could still take it there, so this doesn't show that electrons are captured slowly.", "In r²SCAN the level lies outside the gap, so one of the two charges would give up its carrier to a band.", "In this host bonds that should be equal can come out slightly unequal. "]}, "run_times": ["HSE06 relaxation and search for lower electronic states in our DFT code, 3 runs (215 atoms): 40 to 59 s each on one H100.", "HSE06 in our DFT code: both charges' relaxations, the points of both curves, and the searches for lower electronic states (215 atoms): 395 s on one H100.", "HSE06 relaxation of the perfect supercell, and band edges in the primitive cell, in our DFT code (216 atoms): 14 s on one H200.", "HSE06 electron–phonon couplings with the band edges in our DFT code (215 atoms): 483 s on one H100.", "DD-r²SCAN in our DFT code: both charges' relaxations, the points of both curves, and the searches for lower electronic states (215 atoms): 470 s on one H100.", "DD-r²SCAN relaxation of the perfect supercell, and band edges in the primitive cell, in our DFT code (216 atoms): 17 s on one H100.", "HISS in our DFT code: both charges' relaxations, the points of both curves, and the searches for lower electronic states (215 atoms): 455 s on one H100.", "HISS relaxation of the perfect supercell, and band edges in the primitive cell, in our DFT code (216 atoms): 37 s on one H100.", "r²SCAN in our DFT code: both charges' relaxations, the points of both curves, and the searches for lower electronic states (215 atoms): 2,868 s on 32 vCPUs (Intel Xeon 6975P-C).", "r²SCAN relaxation of the perfect supercell, and band edges in the primitive cell, in our DFT code (216 atoms): 69 s on 32 vCPUs (AMD EPYC 9755)."]}